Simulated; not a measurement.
{"series": "Responses to fields and strains: GaN with 6 Li on cation sites and 6 X on cation sites, in a cell of 48 formula units, stress-free", "what_changes": "the element X", "about": "These values are gathered from the members' own records, and the series may have further members that aren't given here. A pair of members is compared in the methods that have both. The methods disagree on it if two put it in opposite orders, each by more than any stated margin, and it's otherwise too close to tell if one is within that margin. Signs are counted likewise. A percentage is null where the mean size is within the margin. Agreement between methods doesn't show that they're right.", "quantities": [{"quantity": "the wurtzite phase's static permittivity along c", "methods_and_checks": ["DFT, for one domain at 0 K, from structures that the learned potential PET-MAD proposed. Each functional has its own relaxations. Against measurements, the static permittivity of stress-free cells in r²SCAN+rVV10 had errors of +0 to +1% (2 values) in GaN."], "members": [{"member": "Nb", "note": "Its own record lists a doubt. In r²SCAN+rVV10 and r²SCAN the wurtzite phase's gap is under 0.6 eV, where a functional's error in the gap can weigh heavily on the responses.", "r²SCAN+rVV10": 27.5, "r²SCAN": 29.07, "HSE06": 24.49}, {"member": "Ta", "note": "Its own record lists a doubt. In PBEsol and LDA the wurtzite phase's gap is under 0.6 eV, where a functional's error in the gap can weigh heavily on the responses.", "r²SCAN+rVV10": 22.87, "r²SCAN": 22.78, "PBEsol": 23.38, "LDA": 22.35, "HSE06": 20.5}, {"member": "P", "r²SCAN+rVV10": 12.98, "r²SCAN": 13.01, "PBEsol": 13.83, "LDA": 13.54, "HSE06": 12.69}], "agreement": {"margin": 0.05, "all methods": {"on_each_member's_sign": {"agree": 3, "disagree": 0}, "on_each_pair's_order": {"agree": 3, "disagree": 0}}, "r²SCAN against r²SCAN+rVV10": {"on_each_member's_sign": {"agree": 3, "disagree": 0}, "on_each_pair's_order": {"agree": 3, "disagree": 0}, "mean_difference": 0.503, "mean_absolute_difference_as_percent_of_the_mean_size": 2.7, "mean_absolute_difference_in_changes_between_members_as_percent_of_their_mean_size": 11.4}, "HSE06 against r²SCAN+rVV10": {"on_each_member's_sign": {"agree": 3, "disagree": 0}, "on_each_pair's_order": {"agree": 3, "disagree": 0}, "mean_difference": -1.89, "mean_absolute_difference_as_percent_of_the_mean_size": 9.0, "mean_absolute_difference_in_changes_between_members_as_percent_of_their_mean_size": 18.7}, "PBEsol against r²SCAN+rVV10": {"on_each_member's_sign": {"agree": 2, "disagree": 0}, "on_each_pair's_order": {"agree": 1, "disagree": 0}, "mean_difference": 0.68, "mean_absolute_difference_as_percent_of_the_mean_size": 3.8, "mean_absolute_difference_in_changes_between_members_as_percent_of_their_mean_size": 3.4}, "LDA against r²SCAN+rVV10": {"on_each_member's_sign": {"agree": 2, "disagree": 0}, "on_each_pair's_order": {"agree": 1, "disagree": 0}, "mean_difference": 0.02, "mean_absolute_difference_as_percent_of_the_mean_size": 3.0, "mean_absolute_difference_in_changes_between_members_as_percent_of_their_mean_size": 10.9}}}, {"quantity": "the wurtzite phase's e33, in C/m²", "methods_and_checks": ["DFT, for one domain at 0 K, from structures that the learned potential PET-MAD proposed. Each functional has its own relaxations. This quantity wasn't checked against measurements in GaN."], "members": [{"member": "Nb", "note": "Its own record lists a doubt. In r²SCAN+rVV10 and r²SCAN the wurtzite phase's gap is under 0.6 eV, where a functional's error in the gap can weigh heavily on the responses.", "r²SCAN+rVV10": -0.1, "r²SCAN": -0.49, "HSE06": -0.54}, {"member": "Ta", "note": "Its own record lists a doubt. In PBEsol and LDA the wurtzite phase's gap is under 0.6 eV, where a functional's error in the gap can weigh heavily on the responses.", "r²SCAN+rVV10": -0.22, "r²SCAN": -0.43, "PBEsol": -0.29, "LDA": -0.08, "HSE06": -0.37}, {"member": "P", "r²SCAN+rVV10": 0.38, "r²SCAN": 0.28, "PBEsol": 0.34, "LDA": 0.43, "HSE06": 0.29}], "agreement": {"margin": 0.015, "all methods": {"on_each_member's_sign": {"agree": 3, "disagree": 0}, "on_each_pair's_order": {"agree": 2, "disagree": 1}}, "r²SCAN against r²SCAN+rVV10": {"on_each_member's_sign": {"agree": 3, "disagree": 0}, "on_each_pair's_order": {"agree": 2, "disagree": 1}, "mean_difference": -0.233, "mean_absolute_difference_as_percent_of_the_mean_size": 100.0, "mean_absolute_difference_in_changes_between_members_as_percent_of_their_mean_size": 48.3}, "HSE06 against r²SCAN+rVV10": {"on_each_member's_sign": {"agree": 3, "disagree": 0}, "on_each_pair's_order": {"agree": 2, "disagree": 1}, "mean_difference": -0.227, "mean_absolute_difference_as_percent_of_the_mean_size": 97.1, "mean_absolute_difference_in_changes_between_members_as_percent_of_their_mean_size": 58.3}, "PBEsol against r²SCAN+rVV10": {"on_each_member's_sign": {"agree": 2, "disagree": 0}, "on_each_pair's_order": {"agree": 1, "disagree": 0}, "mean_difference": -0.055, "mean_absolute_difference_as_percent_of_the_mean_size": 18.3, "mean_absolute_difference_in_changes_between_members_as_percent_of_their_mean_size": 5.0}, "LDA against r²SCAN+rVV10": {"on_each_member's_sign": {"agree": 2, "disagree": 0}, "on_each_pair's_order": {"agree": 1, "disagree": 0}, "mean_difference": 0.095, "mean_absolute_difference_as_percent_of_the_mean_size": 31.7, "mean_absolute_difference_in_changes_between_members_as_percent_of_their_mean_size": 15.0}}}, {"quantity": "the wurtzite phase's d33 with its plane clamped, in pm/V", "methods_and_checks": ["DFT, for one domain at 0 K, from structures that the learned potential PET-MAD proposed. Each functional has its own relaxations. This quantity wasn't checked against measurements in GaN."], "members": [{"member": "Nb", "note": "Its own record lists a doubt. In r²SCAN+rVV10 and r²SCAN the wurtzite phase's gap is under 0.6 eV, where a functional's error in the gap can weigh heavily on the responses.", "r²SCAN+rVV10": -0.44, "r²SCAN": -2.16, "HSE06": -2.48}, {"member": "Ta", "note": "Its own record lists a doubt. In PBEsol and LDA the wurtzite phase's gap is under 0.6 eV, where a functional's error in the gap can weigh heavily on the responses.", "r²SCAN+rVV10": -0.96, "r²SCAN": -1.98, "PBEsol": -1.4, "LDA": -0.35, "HSE06": -1.75}, {"member": "P", "r²SCAN+rVV10": 1.25, "r²SCAN": 0.93, "PBEsol": 1.2, "LDA": 1.42, "HSE06": 0.97}], "agreement": {"margin": 0.05, "all methods": {"on_each_member's_sign": {"agree": 3, "disagree": 0}, "on_each_pair's_order": {"agree": 2, "disagree": 1}}, "r²SCAN against r²SCAN+rVV10": {"on_each_member's_sign": {"agree": 3, "disagree": 0}, "on_each_pair's_order": {"agree": 2, "disagree": 1}, "mean_difference": -1.02, "mean_absolute_difference_as_percent_of_the_mean_size": 115.5, "mean_absolute_difference_in_changes_between_members_as_percent_of_their_mean_size": 63.3}, "HSE06 against r²SCAN+rVV10": {"on_each_member's_sign": {"agree": 3, "disagree": 0}, "on_each_pair's_order": {"agree": 2, "disagree": 1}, "mean_difference": -1.04, "mean_absolute_difference_as_percent_of_the_mean_size": 117.4, "mean_absolute_difference_in_changes_between_members_as_percent_of_their_mean_size": 79.6}, "PBEsol against r²SCAN+rVV10": {"on_each_member's_sign": {"agree": 2, "disagree": 0}, "on_each_pair's_order": {"agree": 1, "disagree": 0}, "mean_difference": -0.245, "mean_absolute_difference_as_percent_of_the_mean_size": 22.2, "mean_absolute_difference_in_changes_between_members_as_percent_of_their_mean_size": 17.6}, "LDA against r²SCAN+rVV10": {"on_each_member's_sign": {"agree": 2, "disagree": 0}, "on_each_pair's_order": {"agree": 1, "disagree": 0}, "mean_difference": 0.39, "mean_absolute_difference_as_percent_of_the_mean_size": 35.3, "mean_absolute_difference_in_changes_between_members_as_percent_of_their_mean_size": 19.9}}}, {"quantity": "the wurtzite phase's thickness coupling kt², in %", "methods_and_checks": ["DFT, for one domain at 0 K, from structures that the learned potential PET-MAD proposed. Each functional has its own relaxations. This quantity wasn't checked against measurements in GaN."], "members": [{"member": "Nb", "note": "Its own record lists a doubt. In r²SCAN+rVV10 and r²SCAN the wurtzite phase's gap is under 0.6 eV, where a functional's error in the gap can weigh heavily on the responses.", "r²SCAN+rVV10": 0.0, "r²SCAN": 0.4, "HSE06": 0.6}, {"member": "Ta", "note": "Its own record lists a doubt. In PBEsol and LDA the wurtzite phase's gap is under 0.6 eV, where a functional's error in the gap can weigh heavily on the responses.", "r²SCAN+rVV10": 0.1, "r²SCAN": 0.4, "PBEsol": 0.2, "LDA": 0.0, "HSE06": 0.4}, {"member": "P", "r²SCAN+rVV10": 0.4, "r²SCAN": 0.2, "PBEsol": 0.3, "LDA": 0.5, "HSE06": 0.2}], "agreement": {"margin": 0.15, "all methods": {"on_each_member's_sign": {"agree": 1, "disagree": 0, "too_close_to_tell": 2}, "on_each_pair's_order": {"agree": 0, "disagree": 2, "too_close_to_tell": 1}}, "r²SCAN against r²SCAN+rVV10": {"on_each_member's_sign": {"agree": 1, "disagree": 0, "too_close_to_tell": 2}, "on_each_pair's_order": {"agree": 0, "disagree": 2, "too_close_to_tell": 1}, "mean_difference": 0.167, "mean_absolute_difference_as_percent_of_the_mean_size": 180.0, "mean_absolute_difference_in_changes_between_members_as_percent_of_their_mean_size": 150.0}, "HSE06 against r²SCAN+rVV10": {"on_each_member's_sign": {"agree": 1, "disagree": 0, "too_close_to_tell": 2}, "on_each_pair's_order": {"agree": 0, "disagree": 2, "too_close_to_tell": 1}, "mean_difference": 0.233, "mean_absolute_difference_as_percent_of_the_mean_size": 220.0, "mean_absolute_difference_in_changes_between_members_as_percent_of_their_mean_size": 200.0}, "PBEsol against r²SCAN+rVV10": {"on_each_member's_sign": {"agree": 1, "disagree": 0, "too_close_to_tell": 1}, "on_each_pair's_order": {"agree": 0, "disagree": 0, "too_close_to_tell": 1}, "mean_difference": 0.0, "mean_absolute_difference_as_percent_of_the_mean_size": 40.0, "mean_absolute_difference_in_changes_between_members_as_percent_of_their_mean_size": 66.7}, "LDA against r²SCAN+rVV10": {"on_each_member's_sign": {"agree": 1, "disagree": 0, "too_close_to_tell": 1}, "on_each_pair's_order": {"agree": 1, "disagree": 0}, "mean_difference": 0.0, "mean_absolute_difference_as_percent_of_the_mean_size": 40.0, "mean_absolute_difference_in_changes_between_members_as_percent_of_their_mean_size": 66.7}}}, {"quantity": "the wurtzite phase's C33, in GPa", "methods_and_checks": ["DFT, for one domain at 0 K, from structures that the learned potential PET-MAD proposed. Each functional has its own relaxations. Against measurements, the stiffness of stress-free cells in r²SCAN+rVV10 had errors of −2 to +5% (5 values) in GaN."], "members": [{"member": "Nb", "note": "Its own record lists a doubt. In r²SCAN+rVV10 and r²SCAN the wurtzite phase's gap is under 0.6 eV, where a functional's error in the gap can weigh heavily on the responses.", "r²SCAN+rVV10": 235.0, "r²SCAN": 225.0, "HSE06": 217.0}, {"member": "Ta", "note": "Its own record lists a doubt. In PBEsol and LDA the wurtzite phase's gap is under 0.6 eV, where a functional's error in the gap can weigh heavily on the responses.", "r²SCAN+rVV10": 228.0, "r²SCAN": 218.0, "PBEsol": 208.0, "LDA": 231.0, "HSE06": 213.0}, {"member": "P", "r²SCAN+rVV10": 305.0, "r²SCAN": 299.0, "PBEsol": 285.0, "LDA": 306.0, "HSE06": 297.0}], "agreement": {"margin": 1.5, "all methods": {"on_each_member's_sign": {"agree": 3, "disagree": 0}, "on_each_pair's_order": {"agree": 3, "disagree": 0}}, "r²SCAN against r²SCAN+rVV10": {"on_each_member's_sign": {"agree": 3, "disagree": 0}, "on_each_pair's_order": {"agree": 3, "disagree": 0}, "mean_difference": -8.67, "mean_absolute_difference_as_percent_of_the_mean_size": 3.4, "mean_absolute_difference_in_changes_between_members_as_percent_of_their_mean_size": 5.2}, "HSE06 against r²SCAN+rVV10": {"on_each_member's_sign": {"agree": 3, "disagree": 0}, "on_each_pair's_order": {"agree": 3, "disagree": 0}, "mean_difference": -13.7, "mean_absolute_difference_as_percent_of_the_mean_size": 5.3, "mean_absolute_difference_in_changes_between_members_as_percent_of_their_mean_size": 13.0}, "PBEsol against r²SCAN+rVV10": {"on_each_member's_sign": {"agree": 2, "disagree": 0}, "on_each_pair's_order": {"agree": 1, "disagree": 0}, "mean_difference": -20.0, "mean_absolute_difference_as_percent_of_the_mean_size": 7.5, "mean_absolute_difference_in_changes_between_members_as_percent_of_their_mean_size": 0.0}, "LDA against r²SCAN+rVV10": {"on_each_member's_sign": {"agree": 2, "disagree": 0}, "on_each_pair's_order": {"agree": 1, "disagree": 0}, "mean_difference": 2.0, "mean_absolute_difference_as_percent_of_the_mean_size": 0.8, "mean_absolute_difference_in_changes_between_members_as_percent_of_their_mean_size": 2.6}}}]}